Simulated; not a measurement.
{"formula": "RbGeIO6", "space_group": "P312", "property": "elastic stiffness", "method": {"name": "r²SCAN, from the stresses under strains of about 1% with the atoms relaxed, at 0 K", "program": "dft", "known_error": "In our tests of r²SCAN on semiconductors and insulators without moments, the bulk modulus was typically 6% from the measured one (167 crystals), and the shear modulus 4%, mostly too high (57)."}, "notes": ["The constants are the independent ones, in Voigt's notation, with x along a and y in the plane of a and b.", "The first three moduli are a polycrystal's, as Hill's means of Reuss's and Voigt's bounds, and they give the sound speeds and the Debye temperature. The hydrostatic bulk modulus is a single crystal's, in the limit of zero pressure. The minimum conductivity is Cahill's estimate of what vibrations alone would carry in the same solid fully disordered, at high temperature, and isn't the crystal's.", "An elastically stable crystal can still have unstable vibrations.", "The values leave out spin–orbit coupling.", "The remaining notes are on the crystal's structure and ground state.", "The gap in r²SCAN is typically 20 to 30% too narrow, by our tests."], "caution": "Some of these results are doubtful; see the notes after them.", "structure": {"cell": {"a": 5.035, "c": 6.434}, "sites": [["Rb", "1a", 0, 0, 0], ["Ge", "1d", "1/3", "2/3", 0.5], ["I", "1f", "2/3", "1/3", 0.5], ["O", "6l", 0.3835, 0.002, 0.6663]], "relaxed_in": "r²SCAN", "starting_structure": "a calculated one from the Materials Project"}, "values": {"bulk_modulus_GPa": 62.5, "shear_modulus_GPa": 31.3, "young_modulus_GPa": 80.4, "poisson_ratio": 0.29, "elastically_stable": true, "elastic_constants_GPa": {"C11": 188, "C12": 82.2, "C13": 19.3, "C33": 60.2, "C44": 15.7, "C15": -6.5}, "density_g_per_cm3": 4.48, "hydrostatic_bulk_modulus_GPa": 49.6, "bulk_modulus_bounds_GPa": [49.6, 75.4], "shear_modulus_bounds_GPa": [24.6, 37.9], "universal_anisotropy_index": 3.2, "bulk_over_shear_modulus": 2.0, "young_moduli_along_x_y_z_GPa": [145, 145, 57.4], "linear_compressibilities_along_x_y_z_per_TPa": [2.63, 2.63, 14.9], "longitudinal_sound_speed_km_per_s": 4.82, "transverse_sound_speed_km_per_s": 2.64, "mean_sound_speed_km_per_s": 2.95, "debye_temperature_K": 350, "minimum_lattice_thermal_conductivity_W_per_m_K": 0.9}, "ground_state": {"method": "r²SCAN", "program": "dft", "energy_above_hull_meV_per_atom": 19, "magnetic_order": "none"}, "notes_on_the_results": {"notes": ["The crystal is so anisotropic that its polycrystal's moduli are only a rough guide."]}, "run_times": {"this_property": ["r²SCAN relaxation in a fixed cell for the elastic constants, 5 runs (9 atoms, 150 k-points): from 10 s (1 step) to 29 s (6 steps) on 4 vCPUs, summing to 2.0 min."]}}